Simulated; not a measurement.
{"formula": "RbBa2RuO5", "space_group": "Immm", "property": "band gap", "method": {"name": "HSE06, without phonons or spin–orbit coupling", "program": "dft", "known_error": "In our one test on a magnet of a 4d or 5d metal HSE06's gap was about 2 eV wider than the measured one, and in 44 magnetic insulators of 3d metals it missed by 0.7 eV on average."}, "notes": ["Whether the gap is direct is judged in the zone of the magnetic cell, which is twice as large as the crystal's primitive cell and folds its bands.", "Excitations within a partly filled d shell can absorb light far below this gap.", "The remaining notes are on the crystal's structure and ground state.", "r²SCAN can choose the wrong magnetic order, or give one to a crystal that really has none."], "caution": "The crystal's structure or ground state is in some doubt; see the notes after the results.", "structure": {"cell": {"a": 3.973, "b": 6.472, "c": 11.946}, "sites": [["Rb", "2a", 0, 0, 0], ["Ba", "4j", 0.5, 0, 0.2773], ["Ru", "2c", 0.5, 0.5, 0], ["O", "2d", 0.5, 0, 0.5], ["O", "8l", 0, 0.2091, 0.3794]], "relaxed_in": "r²SCAN", "starting_structure": "a calculated one from the Alexandria database"}, "values": {"band_gap_eV": 2.61, "gap_type": "indirect", "least_direct_gap_eV": 2.74}, "ground_state": {"method": "r²SCAN", "program": "dft", "energy_above_hull_meV_per_atom": 14, "band_gap_eV": 1.4, "magnetic_order": "antiferromagnetic"}, "notes_on_the_results": {"notes": ["The remaining notes are on the crystal's structure and ground state.", "The ground state leaves out spin–orbit coupling, which is strong on Ru, and can change or remove the moments, and with them the order and any gap."]}, "run_times": {"this_property": ["HSE06 single point with band energies (18 atoms, 3×3×3 k-mesh, bands at 6 k-points, spin-polarised): 67 s on 16 vCPUs (Intel Xeon)."]}}